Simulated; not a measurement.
{"formula": "Sr", "space_group": "Fm-3m", "property": "relaxed structure and ground state", "method": {"name": "PBE", "program": "dft", "in_general": "The crystal is relaxed with density functional theory in a plane-wave PAW code, using PBE, a GGA functional, with spin. DFT starts from a learned potential's guess (PET-MAD or PET-OMat) where that lies near the starting structure, and from the starting structure too where the guess goes far. A few collinear magnetic orders are tried wherever a moment survives, and the relaxation keeps the starting symmetry unless such an order lowers it. All this is at 0 K, for perfectly ordered crystals, without zero-point energy, spin–orbit coupling, a Hubbard U or long-range dispersion forces."}, "structure": {"cell": {"a": 6.027}, "sites": [["Sr", "4a", 0, 0, 0]], "relaxed_in": "PBE", "starting_structure": "a measured one from the Crystallography Open Database", "before_relaxation": {"space_group": "Fm-3m", "cell": {"a": 6.085}, "sites": [["Sr", "4a", 0, 0, 0]]}}, "values": {"volume_Å3_per_atom": 54.74, "density_g_per_cm3": 2.66, "formation_energy_eV_per_atom": 0.0, "band_gap_eV": 0.0, "magnetic_order": "none"}, "measured": ["Measured at an unlisted temperature: a = 6.085 Å (Wyckoff, Crystal Structures, volume 1, 1963; COD 9008484). The relaxed volume is 2.8% smaller."], "notes_on_the_results": {"notes": ["Relaxed Sr: space group Fm-3m, 1 atom in the primitive cell, 54.74 Å³ per atom, 2.66 g/cm³", "Neighbours: Sr has 12 Sr at 4.26 Å [cuboctahedron].", "Formation energy: 0.000 eV per atom, from fcc Sr (space group Fm-3m).", "Magnetism: no moments survive from a start with parallel spins. The first, coarse run had moments, which died in the relaxation.", "Band gap (PBE): none, so it is a metal. The density of states at the Fermi level, averaged over about 0.1 eV, is 1.38 per eV per atom."]}, "run_times": {"this_calculation": ["PBE single point (1 atom, 6×6×6 k-mesh, spin-polarised): 1 s on 4 vCPUs (AMD EPYC).", "PBE relaxation, 3 runs (1 atom): from 3 s (16×16×16 k-mesh, 3 steps) to 17 s (12×12×12 k-mesh, spin-polarised, 5 steps) on 4 vCPUs, summing to 27 s.", "PBE single point with band energies (1 atom, 9×9×9 k-mesh, bands at 145 k-points): 1 s on 4 vCPUs (AMD EPYC).", "Together these used 1.9 vCPU-minutes."]}}